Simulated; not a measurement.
{"formula": "Na5Gd4Si4O16F", "space_group": "I-4", "property": "infrared spectrum", "method": {"name": "r²SCAN, from the harmonic vibrations at Γ and the Born charges, with those charges from Berry phases, and with the electronic permittivity in HSE06", "program": "dft", "known_error": "In our tests of r²SCAN on 200 measured infrared and Raman lines of 41 crystals, half of the frequencies were within 1.6% and nine in ten within 7%, soft ones worst, but no intensity was compared with a measurement; none of those tests was on a magnet."}, "notes": ["In our tests HSE06's electronic permittivity was 5% below the measured one in MnO, and 7 to 25% below PBEsol+U's in four oxides.", "By symmetry, the optical modes are 21A, seen in Raman spectra alone; and 22B + 22E, seen in both Raman and infrared spectra.", "Only a few kinds of bond are examined in naming a mode's motion, so it may also stretch others.", "The lines are at their harmonic, transverse frequencies. Stability away from Γ wasn't calculated. Intensities are areas, averaged over directions and for a mole of the formula as it's written. A relative one has the largest as 100, and is null where symmetry forbids the line. Brackets give the direction of the field that is absorbed. Only the main shares of the kinetic energy are given.", "The remaining notes are on the crystal's structure and ground state.", "The gap in r²SCAN is typically 20 to 30% too narrow, by our tests.", "r²SCAN can choose the wrong magnetic order, or give one to a crystal that really has none."], "caution": "The crystal's structure or ground state is in some doubt; see the notes after the results.", "values": {"infrared_active_lines": 44, "strongest_line_cm-1": 924, "its_intensity_km_per_mol": 3931, "total_intensity_km_per_mol": 18112, "highest_polar_longitudinal_frequency_cm-1": 1036, "lines": [{"frequency_cm-1": 76, "symmetry": "B (∥ c)", "relative_intensity": 2, "raman_active": true, "kinetic_energy": "Na 60%, Gd 19%"}, {"frequency_cm-1": 81, "symmetry": "E (⊥ c)", "relative_intensity": 0, "raman_active": true, "kinetic_energy": "Gd 65%, O 27%"}, {"frequency_cm-1": 97, "symmetry": "A", "relative_intensity": null, "raman_active": true, "kinetic_energy": "Gd 54%, O 41%"}, {"frequency_cm-1": 100, "symmetry": "B (∥ c)", "relative_intensity": 7, "raman_active": true, "kinetic_energy": "Na 88%"}, {"frequency_cm-1": 106, "symmetry": "A", "relative_intensity": null, "raman_active": true, "kinetic_energy": "Gd 81%"}, {"frequency_cm-1": 108, "symmetry": "B (∥ c)", "relative_intensity": 0, "raman_active": true, "kinetic_energy": "Gd 52%, Na 31%"}, {"frequency_cm-1": 113, "symmetry": "E (⊥ c)", "relative_intensity": 0, "raman_active": true, "kinetic_energy": "Na 88%"}, {"frequency_cm-1": 117, "symmetry": "A", "relative_intensity": null, "raman_active": true, "kinetic_energy": "O 51%, Gd 37%"}, {"frequency_cm-1": 125, "symmetry": "E (⊥ c)", "relative_intensity": 0, "raman_active": true, "kinetic_energy": "Na 41%, Gd 40%"}, {"frequency_cm-1": 130, "symmetry": "B (∥ c)", "relative_intensity": 0, "raman_active": true, "kinetic_energy": "O 64%, F 25%", "motion": "turns SiO₄ groups"}, {"frequency_cm-1": 147, "symmetry": "E (⊥ c)", "relative_intensity": 3, "raman_active": true, "kinetic_energy": "Na 44%, O 27%, Gd 26%"}, {"frequency_cm-1": 148, "symmetry": "A", "relative_intensity": null, "raman_active": true, "kinetic_energy": "Na 79%, O 16%"}, {"frequency_cm-1": 151, "symmetry": "B (∥ c)", "relative_intensity": 0, "raman_active": true, "kinetic_energy": "Na 46%, Gd 44%"}, {"frequency_cm-1": 155, "symmetry": "A", "relative_intensity": null, "raman_active": true, "kinetic_energy": "Gd 63%, Na 21%"}, {"frequency_cm-1": 164, "symmetry": "E (⊥ c)", "relative_intensity": 11, "raman_active": true, "kinetic_energy": "Na 54%, O 32%"}, {"frequency_cm-1": 169, "symmetry": "E (⊥ c)", "relative_intensity": 6, "raman_active": true, "kinetic_energy": "Na 42%, O 33%, Gd 16%"}, {"frequency_cm-1": 170, "symmetry": "B (∥ c)", "relative_intensity": 1, "raman_active": true, "kinetic_energy": "O 44%, Na 37%"}, {"frequency_cm-1": 170, "symmetry": "A", "relative_intensity": null, "raman_active": true, "kinetic_energy": "Na 68%, O 17%"}, {"frequency_cm-1": 176, "symmetry": "A", "relative_intensity": null, "raman_active": true, "kinetic_energy": "O 68%, Gd 15%"}, {"frequency_cm-1": 188, "symmetry": "B (∥ c)", "relative_intensity": 28, "raman_active": true, "kinetic_energy": "O 67%, Gd 21%", "motion": "stretches Gd–O"}, {"frequency_cm-1": 192, "symmetry": "E (⊥ c)", "relative_intensity": 0, "raman_active": true, "kinetic_energy": "Na 60%, Gd 17%"}, {"frequency_cm-1": 204, "symmetry": "E (⊥ c)", "relative_intensity": 14, "raman_active": true, "kinetic_energy": "O 41%, Gd 27%, Na 19%"}, {"frequency_cm-1": 211, "symmetry": "A", "relative_intensity": null, "raman_active": true, "kinetic_energy": "Na 45%, O 37%, Si 15%"}, {"frequency_cm-1": 212, "symmetry": "B (∥ c)", "relative_intensity": 2, "raman_active": true, "kinetic_energy": "Na 70%, O 18%"}, {"frequency_cm-1": 217, "symmetry": "E (⊥ c)", "relative_intensity": 31, "raman_active": true, "kinetic_energy": "O 55%, Na 24%, Si 15%"}, {"frequency_cm-1": 221, "symmetry": "B (∥ c)", "relative_intensity": 1, "raman_active": true, "kinetic_energy": "O 38%, Gd 35%, Na 23%"}, {"frequency_cm-1": 223, "symmetry": "A", "relative_intensity": null, "raman_active": true, "kinetic_energy": "O 45%, Na 36%"}, {"frequency_cm-1": 226, "symmetry": "E (⊥ c)", "relative_intensity": 2, "raman_active": true, "kinetic_energy": "O 58%, Gd 16%", "motion": "shifts SiO₄ groups"}, {"frequency_cm-1": 227, "symmetry": "B (∥ c)", "relative_intensity": 4, "raman_active": true, "kinetic_energy": "O 45%, Gd 21%, Si 18%"}, {"frequency_cm-1": 237, "symmetry": "A", "relative_intensity": null, "raman_active": true, "kinetic_energy": "O 75%, Si 18%"}, {"frequency_cm-1": 255, "symmetry": "A", "relative_intensity": null, "raman_active": true, "kinetic_energy": "O 63%, Si 17%, Na 17%", "motion": "shifts SiO₄ groups"}, {"frequency_cm-1": 256, "symmetry": "B (∥ c)", "relative_intensity": 6, "raman_active": true, "kinetic_energy": "F 52%, O 34%"}, {"frequency_cm-1": 267, "symmetry": "B (∥ c)", "relative_intensity": 2, "raman_active": true, "kinetic_energy": "O 84%", "motion": "turns SiO₄ groups"}, {"frequency_cm-1": 271, "symmetry": "E (⊥ c)", "relative_intensity": 30, "raman_active": true, "kinetic_energy": "O 74%", "motion": "stretches Gd–O"}, {"frequency_cm-1": 295, "symmetry": "E (⊥ c)", "relative_intensity": 4, "raman_active": true, "kinetic_energy": "O 88%", "motion": "turns SiO₄ groups"}, {"frequency_cm-1": 301, "symmetry": "A", "relative_intensity": null, "raman_active": true, "kinetic_energy": "O 79%", "motion": "turns SiO₄ groups"}, {"frequency_cm-1": 308, "symmetry": "E (⊥ c)", "relative_intensity": 2, "raman_active": true, "kinetic_energy": "F 65%, O 26%"}, {"frequency_cm-1": 313, "symmetry": "B (∥ c)", "relative_intensity": 0, "raman_active": true, "kinetic_energy": "O 68%, Si 29%", "motion": "shifts SiO₄ groups"}, {"frequency_cm-1": 374, "symmetry": "B (∥ c)", "relative_intensity": 0, "raman_active": true, "kinetic_energy": "O 95%", "motion": "bends SiO₄ groups"}, {"frequency_cm-1": 380, "symmetry": "A", "relative_intensity": null, "raman_active": true, "kinetic_energy": "O 97%", "motion": "bends SiO₄ groups"}, {"frequency_cm-1": 386, "symmetry": "E (⊥ c)", "relative_intensity": 0, "raman_active": true, "kinetic_energy": "O 95%", "motion": "bends SiO₄ groups"}, {"frequency_cm-1": 405, "symmetry": "B (∥ c)", "relative_intensity": 0, "raman_active": true, "kinetic_energy": "O 93%", "motion": "bends SiO₄ groups"}, {"frequency_cm-1": 408, "symmetry": "A", "relative_intensity": null, "raman_active": true, "kinetic_energy": "O 98%", "motion": "bends SiO₄ groups"}, {"frequency_cm-1": 434, "symmetry": "E (⊥ c)", "relative_intensity": 0, "raman_active": true, "kinetic_energy": "O 87%", "motion": "bends SiO₄ groups"}, {"frequency_cm-1": 491, "symmetry": "B (∥ c)", "relative_intensity": 2, "raman_active": true, "kinetic_energy": "O 68%, Si 31%", "motion": "bends SiO₄ groups"}, {"frequency_cm-1": 496, "symmetry": "A", "relative_intensity": null, "raman_active": true, "kinetic_energy": "O 72%, Si 27%", "motion": "bends SiO₄ groups"}, {"frequency_cm-1": 501, "symmetry": "E (⊥ c)", "relative_intensity": 39, "raman_active": true, "kinetic_energy": "O 70%, Si 29%", "motion": "bends SiO₄ groups"}, {"frequency_cm-1": 513, "symmetry": "A", "relative_intensity": null, "raman_active": true, "kinetic_energy": "O 74%, Si 25%", "motion": "bends SiO₄ groups"}, {"frequency_cm-1": 515, "symmetry": "B (∥ c)", "relative_intensity": 7, "raman_active": true, "kinetic_energy": "O 68%, Si 31%", "motion": "bends SiO₄ groups"}, {"frequency_cm-1": 530, "symmetry": "E (⊥ c)", "relative_intensity": 8, "raman_active": true, "kinetic_energy": "O 74%, Si 25%", "motion": "bends SiO₄ groups"}, {"frequency_cm-1": 538, "symmetry": "A", "relative_intensity": null, "raman_active": true, "kinetic_energy": "O 75%, Si 24%", "motion": "bends SiO₄ groups"}, {"frequency_cm-1": 560, "symmetry": "E (⊥ c)", "relative_intensity": 0, "raman_active": true, "kinetic_energy": "O 86%", "motion": "bends SiO₄ groups"}, {"frequency_cm-1": 560, "symmetry": "B (∥ c)", "relative_intensity": 1, "raman_active": true, "kinetic_energy": "O 89%", "motion": "bends SiO₄ groups"}, {"frequency_cm-1": 847, "symmetry": "A", "relative_intensity": null, "raman_active": true, "kinetic_energy": "O 87%", "motion": "stretches Si–O"}, {"frequency_cm-1": 850, "symmetry": "B (∥ c)", "relative_intensity": 0, "raman_active": true, "kinetic_energy": "O 91%", "motion": "stretches Si–O"}, {"frequency_cm-1": 857, "symmetry": "E (⊥ c)", "relative_intensity": 18, "raman_active": true, "kinetic_energy": "O 91%", "motion": "stretches Si–O"}, {"frequency_cm-1": 894, "symmetry": "E (⊥ c)", "relative_intensity": 59, "raman_active": true, "kinetic_energy": "O 64%, Si 35%", "motion": "stretches Si–O antisymmetrically"}, {"frequency_cm-1": 900, "symmetry": "A", "relative_intensity": null, "raman_active": true, "kinetic_energy": "O 67%, Si 33%", "motion": "stretches Si–O antisymmetrically"}, {"frequency_cm-1": 902, "symmetry": "B (∥ c)", "relative_intensity": 7, "raman_active": true, "kinetic_energy": "O 58%, Si 41%", "motion": "stretches Si–O antisymmetrically"}, {"frequency_cm-1": 918, "symmetry": "A", "relative_intensity": null, "raman_active": true, "kinetic_energy": "O 57%, Si 43%", "motion": "stretches Si–O antisymmetrically"}, {"frequency_cm-1": 924, "symmetry": "E (⊥ c)", "relative_intensity": 5, "raman_active": true, "kinetic_energy": "O 57%, Si 43%", "motion": "stretches Si–O antisymmetrically"}, {"frequency_cm-1": 924, "symmetry": "B (∥ c)", "relative_intensity": 100, "raman_active": true, "kinetic_energy": "O 57%, Si 42%", "motion": "stretches Si–O antisymmetrically"}, {"frequency_cm-1": 956, "symmetry": "E (⊥ c)", "relative_intensity": 53, "raman_active": true, "kinetic_energy": "O 59%, Si 41%", "motion": "stretches Si–O antisymmetrically"}, {"frequency_cm-1": 965, "symmetry": "B (∥ c)", "relative_intensity": 0, "raman_active": true, "kinetic_energy": "O 61%, Si 38%", "motion": "stretches Si–O antisymmetrically"}, {"frequency_cm-1": 967, "symmetry": "A", "relative_intensity": null, "raman_active": true, "kinetic_energy": "O 58%, Si 42%", "motion": "stretches Si–O antisymmetrically"}]}, "structure": {"cell": {"a": 11.689, "c": 5.439}, "sites": [["Na", "2a", 0, 0, 0], ["Na", "8g", 0.0889, 0.3943, 0.4875], ["Gd", "8g", 0.1159, 0.8169, 0.4768], ["Si", "8g", 0.1031, 0.2474, 0.9893], ["O", "8g", 0.0345, 0.2101, 0.7413], ["O", "8g", 0.0482, 0.1851, 0.2287], ["O", "8g", 0.1079, 0.386, 0.0217], ["O", "8g", 0.2032, 0.7658, 0.062], ["F", "2b", 0, 0, 0.5]], "relaxed_in": "r²SCAN", "starting_structure": "a calculated one from the Materials Project"}, "ground_state": {"method": "r²SCAN", "program": "dft", "energy_above_hull_meV_per_atom": 0, "magnetic_order": "antiferromagnetic", "kind_of_order_is_decided_in_this_method": false}, "notes_on_the_results": {"notes": ["The Born charges, as means over directions and each element's atoms, are 1.14 for Na, 3.78 for Gd, 2.95 for Si, −1.95 for O and −1.42 for F. A line's dipole needn't follow from the mean Born charges, since their principal values run from 2.25 to 3.44 for Si, from −3.03 to −1.16 for O and from −1.69 to −0.89 for F.", "The remaining notes are on the crystal's structure and ground state.", "The magnetic order is undecided, since the lowest states are too close to rank with confidence."]}, "run_times": {"this_property": ["r²SCAN finite-difference Γ-point phonons with their ground state (30 atoms, 24 k-points, spin-polarised): 18 min on 16 vCPUs (AMD EPYC).", "r²SCAN single point with Berry-phase polarisation, 47 runs (30 atoms, 5×5×5 k-mesh, spin-polarised): 49 s to 2.3 min each on 16 vCPUs, summing to 61 min.", "HSE06 single point (30 atoms, 3×3×3 k-mesh, spin-polarised): 91 s on 16 vCPUs (AMD EPYC).", "HSE06 DFPT permittivity and Born charges with their ground state (30 atoms, 3×3×3 k-mesh, further k-points of its own for the field's response, spin-polarised): 12 min on 32 vCPUs (AMD EPYC).", "Together these used 28 vCPU-hours."]}}